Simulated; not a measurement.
{"formula": "TiMnCoSn", "space_group": "F-43m", "property": "magnetic ground state among collinear orders", "method": {"name": "r²SCAN", "program": "dft", "known_error": "On metals of V to Ni other than oxides and halides in our tests, it told rightly whether a magnet has a net moment or is an antiferromagnet in 82 of 96, made strong magnets' net moments 14% too large on average, and gave moments to 13 of 22 that have no magnetic order. Its competing phases and elements may have used any of our builds. Put on one zero, their energies agreed within 0.13 meV per atom in nine of ten, but about one magnetic run in fifty ended in another state."}, "notes": ["The moments are spins alone, and a site's is that within a sphere whose radius is about 0.4 of its atom's shortest bond.", "The values with spin–orbit coupling rest on a further run, with no atom moved and the spins started along c. All the others leave it out.", "Moments that are too large can reverse the polarisation's sign, as they do in iron.", "r²SCAN puts the magnetic metals Cr, Fe and Co too low in energy beside many of their compounds, so one that has been made can seem unstable, most of all where that element is among its competing phases.", "In our tests r²SCAN made most magnetic metals' net moments too large, a few by over half. A weak moment can be several times too large, and even a large one may not be real."], "caution": "Some of these results are doubtful; see the notes after them.", "values": {"magnetic_order": "ferrimagnetic", "kind_of_order_is_decided_in_this_method": true, "net_moment_μB_per_formula_unit": 3.97, "magnetisation_T": 0.77, "site_moments_μB": {"Ti": -0.81, "Mn": 3.41, "Co": 1.63}, "spin_polarisation_at_fermi_level_percent": -65, "with_spin_orbit": {"sizes_of_spin_moments_μB": {"Ti": 0.81, "Mn": 3.41, "Co": 1.63}, "net_spin_moment_μB_per_formula_unit": 3.97}, "without_it_on_the_same_k_points": {"sizes_of_spin_moments_μB": {"Ti": 0.81, "Mn": 3.41, "Co": 1.63}, "net_spin_moment_μB_per_formula_unit": 3.97}, "list_of_orders": [{"order": "parallel spins on Mn and Co with Ti opposed", "energy_meV_per_magnetic_atom": 0}, {"order": "spins opposed in 1/6 of the Co–Mn pairs at 3.11 Å and 1/3 of the Mn–Mn pairs at 4.40 Å", "energy_meV_per_magnetic_atom": 33}, {"order": "spins opposed in 1/4 of the Co–Mn pairs at 3.11 Å and half of the Mn–Mn pairs at 4.40 Å", "energy_meV_per_magnetic_atom": 42}, {"order": "Co opposed to Mn (spins opposed in all of the Co–Mn pairs at 3.11 Å and none of the Mn–Mn pairs at 4.40 Å) (2.1 μB on Mn)", "energy_meV_per_magnetic_atom": 156}]}, "structure": {"cell": {"a": 6.228}, "sites": [["Ti", "4a", 0, 0, 0], ["Mn", "4c", 0.25, 0.25, 0.25], ["Co", "4d", 0.75, 0.75, 0.75], ["Sn", "4b", 0.5, 0.5, 0.5]], "relaxed_in": "r²SCAN", "starting_structure": "a calculated one from the Open Quantum Materials Database"}, "ground_state": {"method": "r²SCAN", "program": "dft", "energy_above_hull_meV_per_atom": 139}, "notes_on_the_results": {"notes": ["By their coarse meshes of k-points, the list's energies can be several meV off.", "The polarisation is averaged over about 0.1 eV, and is negative since it favours the minority spin.", "This is the lowest state found from ten collinear starts. The list's distances and energies, per Mn or Co atom, are from rougher runs with fewer k-points, on the structure relaxed from parallel spins. With the two compared states relaxed and with the full k-points, the best other state of short period whose large spins aren't parallel (spins opposed in 1/3 of the Co–Mn pairs at 3.11 Å and 2/3 of Mn–Mn at 4.40 Å) lies 36 meV per Mn or Co atom higher. An order that turns over less often, as with two layers up and two down, or unevenly, as with one spin in four, lies closer to parallel spins, at +29 meV per Mn or Co atom with the full k-points, but isn't counted as the best other state. The list leaves out further states, from +61 up.", "The best other state, which lay at +61 meV per Mn or Co atom in the rougher runs, has relaxed into a structure that differs from the ground state's by a strain of up to 4.6%. A start with parallel spins that is relaxed from there reaches no clearly lower form."]}}